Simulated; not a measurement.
{"step": "CH3CHCH2* → CH3CHCH* + H*", "face": "CoSi₂(111)", "about": "Part of a network of reactions for the thermal atomic layer deposition of CoSi2 on itself. The slab was cut from the crystal at rev-vdW-DF2's lattice (a = 5.349 Å), and is 10.7 Å thick, with its lowest 50% of atoms held and Si outermost. In rev-vdW-DF2 it had the lowest surface energy of 18 endings of 9 low-index faces that aren't polar, each in its smallest cell, at chemical potentials midway between those of the film's equilibria with its two neighbouring solids. In rev-vdW-DF2's tests of this slab with Cl, CO and an adatom, a finer k-mesh than the energies' moved an energy of adsorption by up to 0.02 eV (1.6%), a wider cell (where the site was the same) by 0.01 eV (1.2%), and more held layers by 0.09 eV (7.5%), where the percentages are of those energies' mean size.", "method": "Plane-wave PAW DFT in our DFT code. rev-vdW-DF2 made the structures and vibrations, from starts that learned potentials proposed, and r²SCAN+rVV10, optB88-vdW and RPBE are single points on those structures. optB88-vdW is close kin to rev-vdW-DF2, so their agreement shows little, and RPBE has no dispersion, so it binds large fragments too weakly. A star marks what is adsorbed. Each fragment is alone in its cell on a clean face, where a film that grows is crowded and rough. Energies are electronic, with no zero-point energy unless they say so. The slab is Co36Si72, with its lowest 54 atoms held, in a cell of 1.12 nm² by 27.5 Å, with a dipole correction. Its k-mesh is 2×2 shifted for structures and 3×3 shifted for energies, which are extrapolated from a Gaussian smearing of 0.2 eV. Each energy had a search for lower electronic states. rev-vdW-DF2's also tested for a magnet, and the other methods have spin only where it found one. Wavenumbers are with the slab held still, so by the reduced mass the stretch of a bond to one of its atoms is too low, by up to about half where that atom is much the lighter. Reactants and products are each at their lowest found, and apart, from runs that aren't among those timed here. Free molecules and solids were relaxed in rev-vdW-DF2 too, in cells and meshes of their own, and each method has one cutoff for them and the slab. Atoms count as bonded within 1.22 times the sum of their covalent radii plus 0.1 Å, and hollows of different stacking aren't told apart.", "search": "The learned potential PET-MAD began 18 scans and 40 guesses with the bonds half made, and refined the lowest, which it also tried at 24 other places. Another learned potential climbed from 32 copies of the lowest tops. DFT tried 4 of the lowest paths, and a lower one may exist. Moves between sites and conformers are taken to be faster than the step. One calculator jumped between all these structures, which is the likely cause of any warning on its trajectory's energy.", "known_errors": ["Against 15 barriers of small molecules on Ru, Rh, Ir and NiAl, derived from measurements (three are those of functionals that match molecular beams, one of them RPBE), the mean absolute error was 0.41 eV (46% of the mean size) in rev-vdW-DF2, 0.50 (55%) in r²SCAN+rVV10, 0.35 (39%) in optB88-vdW and 0.16 (18%) in RPBE. On average rev-vdW-DF2 put the 7 from the gas 0.56 eV (77%) too low, the 5 splittings on the surface 0.29 eV (31%) too low and the 3 recombinations 0.28 eV (22%) too high. In rev-vdW-DF2, 29 differences between them of over 0.2 eV (0.87 on average) were 58% off, and 86% had the right sign. So rev-vdW-DF2 missed our pass mark (0.2 eV and 25%, with differences under 50% off and 85% right in sign). RPBE met it. Trends between faces are barely tested. No measured case had a halogen, a precursor or a large ligand, or was on Mo or a silicide.", "A random 162 steps were searched again on PET-MAD alone, about three times as hard and from another seed. In rev-vdW-DF2 its top was over 0.1 eV lower (about 14% of a typical barrier) in 24, and that much higher in 11. Only 10 of the lower ones were converged saddles that lead to the products, and those were at most 0.5 eV lower.", "As a test of the program alone, VASP made r²SCAN+rVV10 single points on the same structures for 1099 steps of smaller fragments without spin. Its barriers differed from our DFT code's by a mean 0.004 eV (0.6% of their mean size), and by at most 0.03."], "outcome": "The top is a saddle that was converged on DFT's forces, with a negative curvature along its mode. DFT relaxations from its two sides gave the structures before and after it. Those could stop at 0.05 eV/Å, so either may be a shelf and no true minimum.", "top_above_the_reactants_eV": {"rev-vdW-DF2": 0.68, "r²SCAN+rVV10": 0.74, "optB88-vdW": 0.65, "RPBE": 0.71, "range": "0.09 eV, 13% of their mean size (0.09 eV without RPBE)"}, "top_above_the_free_molecule_eV": {"rev-vdW-DF2": 0.03, "r²SCAN+rVV10": -0.22, "optB88-vdW": 0.12, "RPBE": 0.91, "range": "1.13 eV, 353% of their mean size (0.34 eV without RPBE)", "signs": "differ"}, "reaction_energy_eV": {"rev-vdW-DF2": -0.34, "r²SCAN+rVV10": -0.42, "optB88-vdW": -0.34, "RPBE": -0.3, "range": "0.12 eV, 34% of their mean size (0.08 eV without RPBE)", "signs": "agree"}, "rates": {"about": "By transition-state theory, at kT/h over the highest in free energy of the top and the two sides, with no tunnelling, diffusion or count of equivalent paths. Where two fragments meet, a constant is per site, and is to be multiplied by both coverages. The adsorbate's atoms vibrate harmonically on a rigid slab, with imaginary modes and those under 50 cm⁻¹ raised to that, which understates the entropy of what is loosely bound.", "°C": [200, 300, 400], "forward": {"rev-vdW-DF2_zero_point_change_to_the_top_eV": -0.1, "rev-vdW-DF2_prefactor_over_the_top_at_300_°C_per_s": "2.1e+12", "log10_rate_constant_per_s": {"rev-vdW-DF2": [6.2, 7.3, 8.0], "r²SCAN+rVV10": [5.5, 6.7, 7.6], "optB88-vdW": [6.5, 7.6, 8.3], "RPBE": [5.9, 7.0, 7.8], "range": [1.0, 0.9, 0.7], "range_without_RPBE": [1.0, 0.9, 0.7]}}, "backward": {"rev-vdW-DF2_zero_point_change_to_the_top_eV": 0.0, "rev-vdW-DF2_prefactor_over_the_top_at_300_°C_per_s": "2.6e+12", "log10_rate_constant_per_s": {"rev-vdW-DF2": [1.6, 3.5, 4.8], "r²SCAN+rVV10": [0.1, 2.3, 3.8], "optB88-vdW": [2.0, 3.8, 5.1], "RPBE": [1.7, 3.6, 4.9], "range": [1.9, 1.5, 1.3], "range_without_RPBE": [1.9, 1.5, 1.3]}}, "from_the_gas": {"about": "Of an ideal gas that is trapped at every collision, and then either leaves or takes this step, on 15 sites a nm².", "collisions_per_site_and_s_at_10_Pa": [12000.0, 11000.0, 10000.0], "log10_chance_per_collision": {"rev-vdW-DF2": [-5.1, -5.1, -5.1], "r²SCAN+rVV10": [-2.5, -3.0, -3.3], "optB88-vdW": [-6.1, -5.9, -5.7], "RPBE": [-14.5, -12.8, -11.7], "range": [12.0, 9.8, 8.4], "range_without_RPBE": [3.6, 2.9, 2.4]}}}, "in_rev-vdW-DF2": {"apart": {"CH3CHCH2*": "C to 1 Co and 1 Si (×2)", "CH3CHCH*": "C to 1 Co and 1 Si; C to 1 Co", "H*": "H to 1 Co and 1 Si"}, "along_the_path": {"before": {"eV_against_the_top_on_the_structures_mesh": -0.61, "parting_C1–H3_Å": 1.1, "bonded": "C to 1 Co and 1 Si; C to 1 Si"}, "top": {"eV_against_the_top_on_the_structures_mesh": 0.0, "parting_C1–H3_Å": 2.02, "bonded": "C to 1 Co and 1 Si; H to 1 Co and 1 Si; C to 1 Si"}, "after": {"eV_against_the_top_on_the_structures_mesh": -0.34, "parting_C1–H3_Å": 2.35, "bonded": "C to 1 Co and 1 Si; H to 1 Co and 1 Si; C to 1 Co"}}, "at_the_top": {"bonds_to_the_slab_Å": {"C1–Si(s)": [1.85], "C1–Co(s)": [2.06], "H3–Co(s)": [1.6], "H3–Si(s)": [1.62], "C4–Si(s)": [2.15]}, "own_bonds_Å": {"C1–H2": 1.1, "C1–C4": 1.48, "C4–H5": 1.1, "C4–C6": 1.52, "C6–H7": 1.1, "C6–H8": 1.1, "C6–H9": 1.1}, "bader_charge_e": -1.48, "bader_charges_e": {"C1": -0.84, "H2": 0.04, "H3": -0.46, "C4": -0.32, "H5": 0.04, "C6": 0.03, "H7": 0.01, "H8": 0.01, "H9": 0.01}, "work_function_eV": {"clean": 5.15, "with_it": 4.6}, "d_band_centre_of_the_bonded_atoms_when_clean_eV": -1.26, "largest_move_of_a_slab_atom_Å": 0.27, "wavenumbers_cm-1": "65 100 183 225 290 313 383 496 643 814 870 908 1003 1038 1097 1178 1219 1281 1357 1431 1433 1545 2922 2926 2976 2977 3012", "structure_Å": "C1 0.00 0.00 1.38; H2 -0.35 0.81 2.04; H3 1.08 1.61 0.81; C4 1.28 -0.62 1.77; H5 1.24 -1.72 1.75; C6 1.96 -0.05 3.00; H7 2.91 -0.56 3.22; H8 2.17 1.02 2.88; H9 1.30 -0.17 3.88; Co(s) 0.75 0.65 -0.42; Si(s) -1.23 -0.61 0.14; Si(s) 0.78 2.96 -0.02; Si(s) 2.67 -0.60 0.12"}}, "notes": ["In RPBE the reactant lies above the free molecule at this structure, so that method's rates here mean little.", "No barrier was sought between the gas and its adsorbed state."], "doubts": ["Some of these results are doubtful; see the notes after them."], "notes_on_the_results": {"doubts": ["On a rigid slab the saddle has no imaginary mode, so its lowest one is left out of the rates."]}, "run_times": ["a search for a fragment's poses with the learned potential PET-MAD (117 atoms): 470 s on 16 vCPUs (AMD EPYC).", "a search for a step's saddles with the learned potential PET-MAD (117 atoms): 1,360 s on 16 vCPUs (AMD EPYC).", "rev-vdW-DF2 search for a saddle and its ends in our DFT code, with the learned potential PET-MAD choosing the steps, 2 runs (117 atoms): 765 to 1,286 s each on 16 vCPUs (AMD EPYC).", "rev-vdW-DF2 relaxation of a slab in our DFT code (108 atoms): 32 s on 16 vCPUs (AMD EPYC).", "rev-vdW-DF2 single point on a slab in our DFT code, with a search for lower electronic states, 3 runs (108 to 117 atoms): 19 to 459 s each on 16 vCPUs (AMD EPYC).", "r²SCAN+rVV10 single point on a slab in our DFT code, with a search for lower electronic states, 2 runs (108 to 117 atoms): 115 to 280 s each on 16 vCPUs (AMD EPYC).", "optB88-vdW single point on a slab in our DFT code, with a search for lower electronic states, 2 runs (108 to 117 atoms): 45 to 70 s each on 16 vCPUs (AMD EPYC).", "RPBE single point on a slab in our DFT code, with a search for lower electronic states, 2 runs (108 to 117 atoms): 34 to 62 s each on 16 vCPUs (AMD EPYC).", "searches for saddles and their ends with a learned potential, and not DFT (117 atoms): 25 s on one shared H100.", "rev-vdW-DF2 force constants of an adsorbate by finite differences in our DFT code, 2 runs (117 atoms): 479 to 695 s each on 16 vCPUs (AMD EPYC)."]}